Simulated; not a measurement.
{"formula": "KSmS2", "space_group": "R-3m", "property": "surface energy and band edges", "of": {"face": "(0 0 0 1)", "termination": "half a plane of K, with S at 2.12 Å beneath it as cut"}, "method": {"name": "r²SCAN+rVV10 on a slab, with HSE06 for the band edges that are marked so", "program": "our DFT code", "known_error": "In our tests on ten faces, ionisation energies were on average 0.4 eV off in HSE06 and 0.8 in r²SCAN, and up to 1.1 and 1.7 too low (MgO), and seven faces' affinities 0.3 and 0.4 eV off on average, and up to 0.9 and 1.2; the surface energy is untested."}, "notes": ["The cut leaves half of one plane on each side, and a face that ends in a whole plane can have very different values.", "The cut breaks 20.5 K–S (3.18 Å) bonds per nm², for the two new faces together.", "The band edges leave out the 4f levels of Sm, which may really lie in the gap and set the ionisation energy or the affinity.", "The slab is bare and stoichiometric. A learned potential (PET-OMat) chose its cut and starting positions, from which r²SCAN+rVV10 relaxed it, with its middle held. A reconstruction may have been missed.", "The remaining notes are on the crystal's structure and ground state.", "Sm is calculated as trivalent, with its 4f electrons held in the core, so their moment and levels are left out. Its PAW file is pslibrary's, regenerated with an added f projector that was set by agreement with VASP.", "Sm's empty 4f level may really lie below the conduction band, and narrow the gap.", "The gap in r²SCAN+rVV10 is usually too narrow, unless a real 4f level lies inside it."], "values": {"surface_energy_J_per_m2": 0.66, "ionisation_energy_eV": 2.33, "electron_affinity_eV": -0.21, "ionisation_energy_hse06_eV": 2.68, "electron_affinity_hse06_eV": -0.47, "tensile_surface_stress_averaged_over_directions_N_per_m": -0.2, "outer_atoms_move_out_from_slab_middle_A": {"K": -0.31}}, "structure": {"cell": {"a": 4.11, "c": 21.831}, "sites": [["K", "3a", 0, 0, 0], ["Sm", "3b", 0, 0, 0.5], ["S", "6c", 0, 0, 0.2362]], "relaxed_in": "r²SCAN+rVV10", "starting_structure": "a measured one from the Crystallography Open Database", "slab": {"atoms": 24, "thickness_A": 21.8, "surface_cell": {"a": 4.11, "b": 7.12, "gamma": 90.0}}}, "ground_state": {"method": "r²SCAN+rVV10", "program": "our DFT code", "energy_above_hull_meV_per_atom": 0, "magnetic_order_without_4f_moments": "none"}, "notes_on_the_results": {"notes": ["The slab's lowest empty level lies 0.5 eV below the crystal's conduction band. It isn't counted as a state of the face, since it is bound by under 0.7 eV, if at all, and so probably spreads into the vacuum."]}, "run_times": {"this_property": ["The learned potential PET-OMat, first guess at the structure, which DFT may not use (4 atoms): 10 s on 4 vCPUs (AMD EPYC).", "The learned potential PET-OMat, screening and relaxations of candidate slabs, 3 runs (at most 128 atoms): from 22 s (1 face) to 2.2 min (13 faces) on 16 vCPUs (AMD EPYC), summing to 3.1 min.", "Our DFT code, r²SCAN+rVV10 relaxation in a fixed cell, 2 runs (cell with vacuum): 24 s (20 atoms, 8 k-points, 5 steps) and 35 s (16 atoms, 12 k-points, 4 steps) on 4 vCPUs (Intel Xeon).", "Our DFT code, r²SCAN+rVV10 single point, 4 runs: from 5 s (4 atoms, 135 k-points) to 21 s (20 atoms, 15 k-points, cell with vacuum) on 4 vCPUs (Intel Xeon 6975P-C), summing to 55 s.", "Our DFT code, r²SCAN+rVV10 relaxation in a fixed cell, 4 runs (cell with vacuum): from 6 s (24 atoms, 12 k-points, 2 steps) to 32 s (48 atoms, 6 k-points, 6 steps) on 16 vCPUs (AMD EPYC), summing to 76 s.", "Our DFT code, r²SCAN+rVV10 single point, 5 runs (cell with vacuum): from 8 s (28 atoms, 15 k-points) to 18 s (48 atoms, 9 k-points) on 16 vCPUs, summing to 61 s.", "Our DFT code, r²SCAN+rVV10 single point, 3 runs: from 13 s (8 atoms, 63 k-points) to 26 s (20 atoms, 6 k-points, cell with vacuum) on 4 vCPUs (Intel Xeon), summing to 60 s.", "Our DFT code, r²SCAN+rVV10 single point with band energies, 3 runs (cell with vacuum): from 17 s (28 atoms, 15 k-points, bands at 26 k-points) to 48 s (48 atoms, 9 k-points, bands at 20 k-points) on 16 vCPUs, summing to 91 s.", "Our DFT code, r²SCAN+rVV10 single point with band energies, 2 runs (4 atoms, bands at 1 k-point): 7 s (64 k-points) and 8 s (108 k-points) on 4 vCPUs (Intel Xeon).", "Our DFT code, HSE06 single point, 4 runs: from 8 s (4 atoms, 108 k-points) to 8.7 min (32 atoms, 4 k-points, cell with vacuum) on 16 vCPUs (AMD EPYC), summing to 12 min.", "Together these used 5.2 vCPU-hours.", "These runs were for 3 cuts of its faces together."]}}